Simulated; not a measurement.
{"formula": "BiB3O6", "space_group": "P2_1/c", "property": "point defect", "of": {"defect": "Si on B's site", "site": ["B", "4e", 0.319, 0.6614, 0.7941]}, "method": {"name": "HSE06 supercell at one k-point, with the atoms held where r²SCAN left them after a search in PBEsol, and corrected for its size", "program": "VASP 6.6.1, with our DFT code for the band gap and the permittivities, and pydefect 0.10.1 for the correction"}, "notes": ["Only the nearest neighbours are listed, so longer bonds may be left out.", "In such a compound of Bi, HSE06's gap may be too wide as well as too narrow, and the levels' depths err with it.", "The remaining notes are on the crystal's structure and ground state.", "With spin–orbit coupling a gap in r²SCAN is usually too narrow, so it needn't be nearer the real one than the gap without."], "caution": "Some of these results are doubtful; see the notes after them.", "structure": {"cell": {"a": 4.263, "b": 11.713, "c": 7.278, "beta": 91.02}, "sites": [["Bi", "4e", 0.1609, 0.1149, 0.3695], ["B", "4e", 0.2, 0.0926, 0.8687], ["B", "4e", 0.3105, 0.6253, 0.4348], ["B", "4e", 0.319, 0.6614, 0.7941], ["O", "4e", 0.1481, 0.6266, 0.6173], ["O", "4e", 0.1929, 0.5296, 0.3215], ["O", "4e", 0.2117, 0.7223, 0.3246], ["O", "4e", 0.2288, 0.5795, 0.9389], ["O", "4e", 0.3441, 0.1581, 0.7258], ["O", "4e", 0.3559, 0.1162, 0.0411]], "relaxed_in": "r²SCAN", "starting_structure": "a calculated one from the Materials Project"}, "values": {"host_band_gap_eV": 4.93, "stable_charges": null, "transition_levels": [{"charges": "+1/-1", "above_valence_band_eV": null, "below_conduction_band_eV": null}]}, "ground_state": {"method": "r²SCAN", "program": "our DFT code", "energy_above_hull_meV_per_atom": 0, "magnetic_order": "none"}, "notes_on_the_results": {"notes": ["Charges from +1 to −1 were calculated, in a supercell of 120 atoms whose images lie 8.5 Å apart. There, at one mean-value k-point, away from Γ, VASP relaxed 14 defect structures with PBEsol, and then, with r²SCAN, the best at each charge that the defect held. A relaxation stops, often at its first step in the second functional, once it is predicted to gain under 4 meV more in the first or 8 meV in the second, and that gain is counted. One that runs out of steps may have up to 50 meV left. The size correction (after Kumagai and Oba) uses a static permittivity of 11 to 26 by axis. Of three sites it is on the one that is lowest at a charge of +1, by 0.24 and 0.31 eV in PBEsol. Its other charges were started only there, and on another site its levels may differ.", "VASP then ran HSE06 on three of the defect's structures and on the perfect cell, with the atoms held. Those are the states that were stable in r²SCAN or might become so, and the hybrid hasn't tested any other charge. The valence-band top is the perfect cell's highest level, moved by r²SCAN's step from its k-point to the true top, and the gap of 4.9 eV is HSE06's by our DFT code. These values leave out spin–orbit coupling, which narrows the ground state's gap by 0.54 eV.", "As the Fermi level rises through the gap, the defect's charge seems to go from +1 to −1. (+1/−1) isn't settled: at a charge of 0, the study in r²SCAN, with self-interaction taken out, traps its electron, and the hybrid binds it less than that study does, and by under 0.6 eV if at all, on a structure from that study. Whatever that state's energy, the charges +1 and −1 cross 4.37 eV above the valence-band top and 0.56 eV below the conduction-band bottom, so the donor level is at least that deep. The charge of −1 may not be stable at all, since the state at a charge of 0 may lie lower.", "Counting from the valence-band top, the study from r²SCAN's energies, in the same gap, has (+1/0) at 3.92 eV; (0/−1) unsettled at 4.84 eV. That study's energy at a charge of 0 isn't plain r²SCAN's, whose self-interaction tends to spread a carrier. The trapped electron's energy is taken from its orbital, as calculated in the same structure without that carrier.", "At a charge of +1, it has 4 O at 1.58 to 1.64 Å, where B had 4 O at 1.45 to 1.52 Å. At a charge of −1, it has 4 O at 1.64 to 1.76 Å, where B had 4 O at 1.45 to 1.52 Å, and lies 0.4 Å off the site, and one O atom has moved 1.2 Å off its site.", "With self-interaction taken out, the study in r²SCAN traps an electron 1.01 eV from the conduction-band bottom, at a charge of 0. Methods can differ by half an eV or more on such a carrier, even on one structure.", "These further numbers aren't settled. A state at a charge of 0 isn't counted, since a carrier is bound less than in r²SCAN with its self-interaction taken out. If it is counted, then by HSE06's own states, at +1, 0 and −1, the metastable (+1/0) lies 0.52 eV below the conduction-band bottom.", "Another form of this crystal is 4 meV per atom lower, so this one may be unstable to a distortion that this supercell can't hold.", "The remaining notes are on the crystal's structure and ground state.", "Without spin–orbit coupling, a wide gap in r²SCAN of an oxide of Bi is typically within about 10% of the measured edge of absorption."], "on_the_method": {"known_error": "Twenty donors' levels were 0.13 eV from measured ones on average, but the eight deeper than 0.1 eV were 0.3 off and the worst 1.2."}}, "run_times": {"this_property": ["Our DFT code, r²SCAN single point (40 atoms, 24 k-points): 19 s on 4 vCPUs (AMD EPYC).", "Our DFT code, HSE06 single point with band energies (40 atoms, 20 k-points, bands at 4 k-points): 2.9 min on 16 vCPUs (AMD EPYC).", "Our DFT code, r²SCAN single point with band energies (40 atoms, 56 k-points, bands at 4 k-points): 15 s on 16 vCPUs (AMD EPYC).", "Our DFT code, r²SCAN DFPT Γ-point phonons, permittivity and Born charges with their ground state (40 atoms, 24 k-points, further k-points of its own for the field's response): 87 s on 16 vCPUs (AMD EPYC).", "pydefect, finite-size charge corrections, 24 runs: 2 to 11 s each on 4 vCPUs, summing to 84 s.", "Its runs, timed or not, include those on the perfect crystal, and the semilocal search for the defect's structures."]}}